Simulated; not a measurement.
{"formula": "CaAcAgTe3", "space_group": "P2_1/m", "property": "point defect", "of": {"defect": "Mn on Ca's site"}, "method": {"name": "DD-RSH-CAM supercell at one k-point, with the atoms held where r²SCAN+rVV10 left them after a search in PBEsol, and corrected for its size", "program": "VASP 6.6.1, with our DFT code for the band gap and the permittivities, and pydefect 0.10.1 for the correction", "known_error": "Only four levels of V to Ni in semiconductors were checked, which were 0.5 eV from measured ones on average and up to 1.2."}, "notes": ["Charges from +3 to −1 were calculated, in a supercell of 48 atoms whose images lie 11.8 Å apart. There, at one mean-value k-point, away from Γ, VASP relaxed 28 defect structures with PBEsol, and then, with r²SCAN+rVV10, the best at each charge that the defect held. A relaxation stops, often at its first step in the second functional, once it is predicted to gain under 4 meV more in the first or 8 meV in the second, and that gain is counted. One that runs out of steps may have up to 50 meV left. The size correction (after Kumagai and Oba) uses a static permittivity of 12.0 to 15.8 by axis.", "Where Mn has a partly filled d or f shell, its levels are less sure, since its structures and spins come from semilocal functionals, and a hybrid too can misplace such a shell.", "Only the nearest neighbours are listed, so longer bonds may be left out.", "The remaining notes are on the crystal's structure and ground state.", "r²SCAN+rVV10 puts Cu's and Ag's filled d levels too high, so such a compound's gap is typically 0.6 to 1.1 eV too narrow, and can close.", "With spin–orbit coupling a gap in r²SCAN+rVV10 is usually too narrow, so it needn't be nearer the real one than the gap without."], "structure": {"cell": {"a": 9.079, "b": 4.47, "c": 9.881, "beta": 103.24}, "sites": [["Ag", "2e", 0.0786, 0.25, 0.0779], ["Ca", "2e", 0.6677, 0.25, 0.6609], ["Ac", "2e", 0.1873, 0.25, 0.7414], ["Te", "2e", 0.093, 0.25, 0.3696], ["Te", "2e", 0.5739, 0.25, 0.3353], ["Te", "2e", 0.7505, 0.25, 0.9899]], "relaxed_in": "r²SCAN+rVV10", "starting_structure": "a calculated one from the Alexandria database"}, "values": {"host_band_gap_eV": 1.69, "stable_charges": [0], "transition_levels": []}, "ground_state": {"method": "r²SCAN+rVV10", "program": "our DFT code", "energy_above_hull_meV_per_atom": 21, "magnetic_order": "none"}, "notes_on_the_results": {"notes": ["VASP then ran DD-RSH-CAM on three of the defect's structures and on the perfect cell, with the atoms held. Those are the states that were stable in r²SCAN or might become so, with any other spin that lay lowest in PBEsol but that neither of the two could hold, and the hybrid hasn't tested any other charge. The valence-band top is the perfect cell's highest level, moved by r²SCAN's step from its k-point to the true top, and the gap of 1.7 eV is DD-RSH-CAM's by our DFT code. These values leave out spin–orbit coupling, which narrows the ground state's gap by 0.21 eV. DD-RSH-CAM's share of exact exchange falls from 100% at short range to 13% at long range, which is the inverse of the crystal's electronic permittivity, and is half way between at 0.4 Å.", "The defect is neutral at every Fermi level, with no level found in the gap. No positive state was found to be stable in the gap (though the crossing (+1/0) lies only 0.06 eV inside the valence band). No negative state was found to be stable in the gap.", "Counting from the valence-band top, the study from r²SCAN+rVV10's energies, in HSE06's gap of 1.5 eV, has no level in the gap.", "At a charge of 0, with five unpaired electrons and 99% of the atoms' spin on one Mn, it has 6 Te at 2.88 to 3.23 Å and 2 Ag at 3.87 Å, where Ca had 6 Te at 3.13 to 3.18 Å and 2 Ag at 3.77 Å.", "In DD-RSH-CAM some of the charge is in a band at a charge of +3, so that state is left out."]}, "run_times": {"this_property": ["Our DFT code, r²SCAN DFPT permittivity and Born charges with their ground state (12 atoms, 72 k-points, 192-point k-mesh for the field's response in a reduced basis): 9.5 min on 16 vCPUs (Intel Xeon).", "Our DFT code, RPA@r²SCAN dielectric matrix at one q-point with its ground state (12 atoms, 2 k-points, 1,628 empty bands, 150 eV screening cutoff): 90 s on 16 vCPUs (Intel Xeon).", "Our DFT code, DD-RSH-CAM single point (12 atoms, 30 k-points): 4.3 min on 16 vCPUs (Intel Xeon).", "Our DFT code, DD-RSH-CAM's screened stand-in single point with band energies (12 atoms, 30 k-points, bands at 3 k-points): 3.8 min on 32 vCPUs (Intel Xeon).", "Our DFT code, r²SCAN single point, 2 runs (12 atoms): 26 s (30 k-points) and 66 s (100 k-points) on 4 vCPUs (Intel Xeon).", "Our DFT code, r²SCAN single point with band energies (12 atoms, 30 k-points, bands at 68 k-points): 12 s on 16 vCPUs (AMD EPYC).", "Our DFT code, r²SCAN single point with band energies, 3 runs (12 atoms): from 30 s (30 k-points, bands at 20 k-points) to 34 s (48 k-points, bands at 4 k-points) on 4 vCPUs (Intel Xeon), summing to 98 s.", "Our DFT code, HSE06 single point with band energies (12 atoms, 30 k-points, bands at 3 k-points): 2.8 min on 32 vCPUs (Intel Xeon).", "Our DFT code, r²SCAN DFPT Γ-point phonons, permittivity and Born charges with their ground state (12 atoms, 72 k-points, 192-point k-mesh for the field's response in a reduced basis): 14 min on 16 vCPUs (AMD EPYC).", "pydefect, finite-size charge corrections, 33 runs: 1 to 4 s each on 4 vCPUs, summing to 91 s.", "Its runs, timed or not, include those on the perfect crystal, and the semilocal search for the defect's structures."]}}